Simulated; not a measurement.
{"formula": "CoBr2", "space_group": "P-3m1", "property": "the electronic and static permittivities, Born charges and optical vibrations at Γ", "method": {"name": "the dielectric response, starting from the crystal as relaxed in HSEsol", "program": "our DFT code", "run_in": "HSEsol", "as_run": ["Our DFT code calculated the response to a field and the vibrations at Γ by perturbation theory in HSEsol, for the relaxed crystal, in its magnetic order. The force constants come from a coarser k-mesh than usual, on which soft polar vibrations come out too soft."], "by_quantity": ["birefringence: HSEsol, of the electrons alone, at long wavelengths; in size", "refractive index: HSEsol, of the electrons alone, at long wavelengths"], "in_general": "Perturbation theory gives the electronic permittivity and, except in most magnets, the Born charges. Where it can't take the ground state's functional, another stands in. Harmonic vibrations give the ions' part. Against measurements, r²SCAN's electronic permittivity was typically 5% off (HSE06's 2%), at worst 31% high or 66% low, and the top frequency 3%. Across 120 crystals, r²SCAN's static permittivity was typically 4% off below 20, and 21% above. Our DFT code gives the electrons' response and force constants. A repeat uses VASP. Our own scripts take slopes where runs give only forces or Berry phases, impose symmetry and sum rules, find the modes, and apply Gonze and Lee's formulas."}, "caution": "Some of these results are doubtful; see the notes after them.", "values": {"electronic_permittivity": 3.89, "static_permittivity": 5.7, "refractive_index": 1.971, "birefringence": 0.286, "lowest_optical_vibration_at_Γ_in_cm⁻¹": 102, "highest_vibration_at_Γ_without_the_longitudinal_shift_in_cm⁻¹": 209, "highest_vibration_at_Γ_with_the_longitudinal_shift_in_cm⁻¹": 227}, "structure": {"cell": {"a": 3.712, "c": 6.41}, "sites": [["Co", "1a", 0, 0, 0], ["Br", "2d", "1/3", "2/3", 0.2205]], "relaxed_in": "HSEsol", "starting_structure": "a calculated one from the Materials Project"}, "notes_on_the_results": {"notes": ["Our DFT code calculated the response to a field and the vibrations at Γ by perturbation theory in HSEsol, for the relaxed crystal, in its magnetic order. The force constants come from a coarser k-mesh than usual, on which soft polar vibrations come out too soft.", "Electronic permittivity ε∞, with the ions held: 4.25 in the plane of a and b and 3.15 along c, with a mean of 3.89. Well below the gap and above the vibrations, the mean gives a refractive index of 1.971, and the birefringence is 0.286, with the lower index for a field along c.", "Born charges in e, as means over directions: Co +1.93 (principal values +1.12, +2.33 and +2.33), Br −0.97 (principal values −1.17, −1.17 and −0.56).", "Static permittivity, with the ions free and the cell held: 6.76 in the plane of a and b and 3.59 along c, with a mean of 5.70. Of the 1.82 that the ions add to the mean, 1.67 comes from the vibration at 180 cm⁻¹ (kinetic energy 73% Co and 27% Br). The polar vibrations' mean frequency, weighted by what each adds and taken over inverse squares, is 182 cm⁻¹.", "Optical vibrations at Γ, without the longitudinal shift, in cm⁻¹: 102 (×2), 158, 180* (×2), 209*. Those marked * are infrared-active. The lowest one's kinetic energy is 100% Br, and the highest one's 73% Co and 27% Br. With the field that a long polar wave brings, the highest frequency in any direction is 227 cm⁻¹."]}, "run_times": {"this_calculation": ["Our DFT code, HSEsol DFPT Γ-point phonons with their ground state (6 atoms, 72 k-points, spin-polarised): 7.2 min on 32 vCPUs (Intel Xeon).", "Our DFT code, HSEsol single point (6 atoms, 36 k-points, spin-polarised): 1.7 min on 16 vCPUs (Intel Xeon).", "Our DFT code, HSEsol DFPT permittivity and Born charges with their ground state (6 atoms, 36 k-points, spin-polarised): 5.4 min on 16 vCPUs (Intel Xeon).", "Our DFT code, HSEsol DFPT permittivity and Born charges with their ground state (6 atoms, 144 k-points, 192-point k-mesh for the field's response in a reduced basis, 1,600-point k-mesh for the sum of the electric susceptibility, 4×4×4 k-mesh for the exact exchange in that response, spin-polarised): 53 min on 32 vCPUs (AMD EPYC).", "Together these used 34 vCPU-hours."]}}